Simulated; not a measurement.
{"formula": "Zr3Co2Rh", "space_group": "Cmmm", "property": "magnetic ground state among collinear orders", "method": {"name": "r²SCAN", "program": "dft", "known_error": "On metals of V to Ni other than oxides and halides in our tests, it told rightly whether a magnet has a net moment or is an antiferromagnet in 82 of 96, made strong magnets' net moments 14% too large on average, and gave moments to 13 of 22 that have no magnetic order. Its competing phases and elements may have used any of our builds. Put on one zero, their energies agreed within 0.13 meV per atom in nine of ten, but about one magnetic run in fifty ended in another state."}, "notes": ["The moments are spins alone, and a site's is that within a sphere whose radius is about 0.4 of its atom's shortest bond.", "A label such as Zr1 counts that element's sites, in the structure's order.", "The polarisation is averaged over about 0.1 eV.", "Moments that are too large can reverse the polarisation's sign, as they do in iron.", "r²SCAN puts the magnetic metals Cr, Fe and Co too low in energy beside many of their compounds, so one that has been made can seem unstable, most of all where that element is among its competing phases.", "In our tests r²SCAN made most magnetic metals' net moments too large, a few by over half. A weak moment can be several times too large, and even a large one may not be real."], "caution": "Some of these results are doubtful; see the notes after them.", "structure": {"cell": {"a": 4.556, "b": 13.705, "c": 3.262}, "sites": [["Zr", "2a", 0, 0, 0], ["Zr", "4i", 0, 0.3301, 0], ["Co", "4j", 0, 0.1662, 0.5], ["Rh", "2c", 0.5, 0, 0.5]], "relaxed_in": "r²SCAN", "starting_structure": "a calculated one from the Alexandria database"}, "values": {"magnetic_order": "ferromagnetic", "kind_of_order_is_decided_in_this_method": true, "net_moment_μB_per_formula_unit": 2.68, "magnetisation_T": 0.31, "site_moments_μB": {"Zr1": -0.06, "Zr2": -0.1, "Co": 1.6, "Rh": 0.19}, "spin_polarisation_at_fermi_level_percent": 54, "list_of_orders": [{"order": "parallel spins", "energy_meV_per_magnetic_atom": 0}, {"order": "spins opposed in none of the Co–Co pairs at 3.24 Å, none at 3.26 Å and 1/3 at 4.56 Å", "energy_meV_per_magnetic_atom": 21}, {"order": "spins opposed in all of the Co–Co pairs at 3.24 Å, none at 3.26 Å and none at 4.56 Å", "energy_meV_per_magnetic_atom": 37}, {"order": "spins opposed in half of the Co–Co pairs at 3.24 Å, none at 3.26 Å and all at 4.56 Å", "energy_meV_per_magnetic_atom": 39}]}, "ground_state": {"method": "r²SCAN", "program": "dft", "energy_above_hull_meV_per_atom": 16}, "notes_on_the_results": {"notes": ["By their coarse meshes of k-points, the list's energies can be several meV off.", "This is the lowest state found from 13 collinear starts. The list's distances and energies, per Co, are from rougher runs with fewer k-points, on the structure relaxed from parallel spins. With the two compared states relaxed and with the full k-points, the best other state lies 20 meV per Co higher. The list leaves out further states, from +53 up."]}}